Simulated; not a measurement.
{"title": "Selective deposition: binding and first reactions of BuSH [butanethiol] on amorphous Si₃N₄ with 4.3 F and 4.3 NH per nm²", "notation": "A star marks what is bound to the surface.", "series": [{"series": "Selective deposition: BuSH [butanethiol] on each surface", "what_changes": "the surface"}, {"series": "Selective deposition: each inhibitor on amorphous Si₃N₄ with 4.3 F and 4.3 NH per nm²", "what_changes": "the inhibitor"}], "method": {"slab": "The slab was cut from a glass that learned NEP potentials quenched from the melt, and that r²SCAN+rVV10 relaxed to zero stress. Its lower part is held, and the cut bonds there are capped with H. The learned PET-MAD-S 1.6 annealed both the glass and the slab's top, and r²SCAN+rVV10 then chose among several forms. For this record DFT relaxed all but the 39 held atoms of the slab's 95 (Si₃₁N₄₁H₁₈F₅), in a periodic cell of 10.73 by 10.87 Å at 87° (1.16 nm²) that is 30 Å high.", "dft": "Plane-wave PAW DFT, with a cutoff of 570 eV (around which the plane waves fade out), the Γ point alone, Gaussian smearing of 0.01 eV and a dipole correction. Each gas is one molecule in a box, at the same cutoff. Structures were converged on r²SCAN+rVV10's own forces, to 0.03 eV/Å unless a doubt says otherwise, by our optimiser, in which a learned potential only chooses the next point. Each energy is then a single point with a search for lower electronic states, magnetic ones included. The values in HSE06-D3(BJ), optB88-vdW, rev-vdW-DF2 and ωB97M-V are such single points on r²SCAN+rVV10's structures, and not those methods' own minima or saddles.", "search_for_poses": "Poses of the whole molecule were proposed by the learned potential PET-MAD-S 1.6.0 and another learned potential, from 240 starts and by brief heating. DFT relaxed 6 of the lowest. The bound state is the lowest that stayed whole, of those and of the reactions' own starts, and a lower one may exist.", "search_for_reactions": "The sorts of reaction were chosen by rule, from the molecule's groups and the face's sites. Each was searched with the potential PET-MAD (PET-MAD-S 1.6, learned from r²SCAN without spin), with D3(BJ) added, from many docked starts at a few sites of each kind and from the lowest poses, by climbing from half-made bonds and by driving them. A second search with a learned potential proposed further paths. DFT followed the likeliest paths of the likeliest sorts, going by their tops and by how firmly their products are held. A product is its own path's, and a lower one may lie at another site. A saddle has a negative curvature in DFT, and was followed down on both sides. No barrier was searched for between the gas, the bound state and a path's own start. A lower path, or another reaction altogether, may exist.", "warnings": "The optimiser's points go through the program's interface for dynamics, which can warn of a trajectory's energy whenever the search jumps to an unrelated structure. A real change of electronic state at a given structure shows against its single point, and is then listed as a doubt.", "states": "All of these are r²SCAN+rVV10's, unless a key names another method. An atom's number is its place in the cell, and a bonded neighbour is any atom within about 1.3 times the sum of the covalent radii, which at a saddle can be a mere contact. Energies count from the surface before the step, with any arriving gas far away. An imaginary wavenumber is from DFT's curvature along a direction that the optimiser's model gave, so its size is a lower limit. A slab's gap and edges are those of the whole thin slab at its k-points, surface states and underside included, so they aren't the material's own. Where a molecule has no bound empty level, its LUMO is a state of its box. The dipole is the whole cell's, and is positive where its positive end is on top. Lists of vibrations hold the other atoms still, and so can give a smaller imaginary one. Positions are those of the molecule and the atoms that hold it, with the vacuum along +z."}, "known_errors": ["This method's transition states missed our check against measurements: r²SCAN+rVV10 put 18 of 19, mostly of small molecules on silicon and metals, lower against the gas than experiments do, and was off by 0.38 eV on average (76% of their mean size, or 3.7 decades in a rate at 250 °C), and rev-vdW-DF2 by 0.30 eV (59%). A second check judged r²SCAN+rVV10's mean errors by pass marks that we fixed beforehand. Its measurements are mostly of small molecules, and its desorptions mostly of weakly bound ones, near 200 K. The 55 free-energy barriers to desorption from metals were 22% off, mostly too high, which passes, but is no better than guessing one value for all (rev-vdW-DF2 was 30% off, mostly too low, and misses). Without Au and Ag r²SCAN+rVV10's error is 32%, which would miss. The 31 on bare oxides and graphite were 18% off, which passes (rev-vdW-DF2 was 29% off, and misses). The 20 prefactors of desorption were 1.5 decades off, mostly too high, which only just passes, but is no better than guessing one value for all. The 16 free-energy barriers to a first reaction on metals were 26% off, mostly too low, which misses (rev-vdW-DF2 was 26% off, mostly too low, and misses). The 14 free-energy barriers to a layer's decomposition on metals were 51% off, mostly too high, which misses, and is no better than guessing one value for all (rev-vdW-DF2 was 50% off, and misses). The worst was four times too high, in a perfect layer that left its fragments no free site, and 3 more layers gave no value. The 10 chances that a precursor reacts at a collision were 4.2 decades off, too high in 8, which misses, and is no better than guessing one value for all (rev-vdW-DF2 was 4.0 decades off, too high in 8, and misses). About half of those references are our estimates from the dose that saturates a face, whereas the calculation is for its best site. The 12 chances that H₂ or CH₄ reacts at a collision with a metal were 1.6 decades off, too high in 12, which passes (rev-vdW-DF2 was 1.0 decades off, too high in 10, and passes). The 43 full layers' densities were 27% off, which misses. On metals the outcome was right for 42 of 43 molecules that react on heating, and 18 of 27 that leave whole, which misses. Another 5 of its slowest cases hadn't ended. No rate was checked for a precursor of Mo, Ru or Hf, on a native oxide, or for any precursor on a layer.", "In r²SCAN+rVV10, 39 bound states moved by 0.02 eV on average (1% of the binding), and by 0.2 eV at most. The tops of 34 fastest reactions moved by 0.11 eV (11% of the barrier): four were lower by 0.1 to 0.5 eV, and three were higher, the worst by 0.8 and 1.2 eV. Once a slower reaction's top fell by 0.5 eV, which made it the fastest. Both searches share their potentials and their rules for sites, so they can miss the same path.", "Outside the rates, energies are electronic ones, extrapolated to no smearing, with no zero-point, thermal or entropy terms and no spin–orbit coupling. They hold for this slab and coverage, and the slab's size wasn't varied for this case.", "The face is one ideal slab, without steps, defects or impurities other than any that its description names, and it carries one such molecule in each cell.", "These are calculated steps on ideal slabs, and no forecast of whether or where a film grows, even where the methods agree. A rule that we built on such steps called 22 of 50 published cases of selective deposition rightly (44%), where always saying “no selectivity” gets 25.", "The fluorinated Si₃N₄ slab isn't in its lowest form. The values here count from the slab as it was prepared, unless they say otherwise."], "doubts": ["This is one patch of 1.2 nm² of one glass, whose sites differ from each other and from other patches'. Its top has tetrahedra that share an edge, which may be unusually reactive."], "binding": {"value": {"quantity": "adsorption energy, which is negative where it binds. With its sign turned it's the barrier to desorption, if none lies in the way of adsorption", "eV": {"r²SCAN+rVV10": -0.7, "HSE06-D3(BJ)": -0.8, "optB88-vdW": -0.84, "rev-vdW-DF2": -0.65, "ωB97M-V": -0.78}, "agreement": "The slab's 5 methods with dispersion agree on the sign, and span 0.19 eV, or 27% of r²SCAN+rVV10's value."}, "relaxed_poses_above_the_lowest_in_r²SCAN+rVV10_eV": "0.00, 0.00, 0.01, 0.04, 0.06, 0.09. These are the relaxations' own energies, before any search for a lower magnetic state.", "held_by": "1 hydrogen bond between its S and the face's H", "shortest_distances_Å": {"its S to the face's H": 2.69}, "states": {"the surface alone": {"bonded_neighbours_Å": {"Si69": "N72 1.73, N50 1.73, N70 1.74, N57 1.78, Si59 2.40", "H88": "N67 1.01"}, "bader_charges_e": {"Si69": 3.18, "H88": 0.42}, "gap_eV": {"r²SCAN+rVV10": 4.07, "HSE06-D3(BJ)": 4.98}, "band_edges_from_the_vacuum_eV": {"r²SCAN+rVV10": {"highest_filled": -6.24, "lowest_empty": -2.17}, "HSE06-D3(BJ)": {"highest_filled": -6.92, "lowest_empty": -1.94}}, "dipole_e_Å": -0.63}, "the free molecule": {"bonded_neighbours_Å": {"S100": "H110 1.34, C99 1.82"}, "bader_charges_e": {"S100": 0.0}, "homo_lumo_gap_eV": {"r²SCAN+rVV10": 5.37, "HSE06-D3(BJ)": 5.76}}, "the bound molecule": {"bonded_neighbours_Å": {"Si69": "N72 1.72, N50 1.74, N70 1.74, N57 1.79, Si59 2.40", "H88": "N67 1.02", "S100": "H110 1.34, C99 1.82"}, "bader_charges_e": {"Si69": 3.18, "H88": 0.43, "S100": -0.03, "sum over the atoms from the gas": 0.03}, "gap_eV": {"r²SCAN+rVV10": 4.07, "HSE06-D3(BJ)": 4.98}, "dipole_e_Å": -0.45}}, "vibrations": {"method": "r²SCAN+rVV10, harmonic, with imaginary wavenumbers written as negative", "moving_atoms": "C4H10S", "zero_point_energy_less_the_reactants_eV": 0.03, "wavenumbers_per_cm": [3103, 3092, 3087, 3062, 3041, 3030, 3019, 3010, 2999, 2672, 1499, 1492, 1484, 1473, 1457, 1401, 1378, 1332, 1323, 1306, 1249, 1232, 1135, 1111, 1066, 1026, 954, 906, 849, 768, 736, 705, 396, 336, 257, 248, 167, 143, 129, 96, 72, 60, 57, 37, 32]}, "positions_Å": "N50 0.96 9.68 11.63; N57 3.02 8.00 12.15; Si59 -0.10 8.57 12.45; N67 5.27 9.27 12.63; Si69 2.12 9.36 12.88; N70 2.93 10.85 13.32; N72 0.84 8.80 13.89; H88 5.33 9.07 13.63; C96 3.30 2.68 16.75; C97 3.95 3.67 15.80; C98 3.60 5.11 16.14; C99 4.22 6.08 15.14; S100 3.82 7.83 15.48; H101 3.63 2.84 17.78; H102 2.21 2.77 16.72; H103 3.55 1.65 16.48; H104 3.63 3.45 14.77; H105 5.04 3.54 15.81; H106 2.52 5.24 16.14; H107 3.96 5.35 17.15; H108 3.81 5.92 14.14; H109 5.30 5.98 15.09; H110 4.40 7.92 16.69"}, "reactions": [{"sort": "scission of its S–H bond", "equation": "BuSH → SBu* + H*, by S–H scission, opening one of the face's Si–N bonds", "reacting_bonds": {"where_the_path's_search_began": "with the molecule's H brought to an NH bonded to two Si, and its S to a Si atom bonded to four N and one Si, across the bond between those", "bonds_to_form": ["H110–N72", "S100–Si69"], "bonds_to_break": ["S100–H110", "N72–Si69"]}, "outcome": "Two saddles were found on the path.", "values": [{"quantity": "barrier, from the bound molecule to the highest saddle", "eV": {"r²SCAN+rVV10": 0.97, "HSE06-D3(BJ)": 1.02, "optB88-vdW": 0.99, "rev-vdW-DF2": 0.92, "ωB97M-V": 1.24}, "agreement": "The slab's 5 methods with dispersion span 0.32 eV, or 33% of r²SCAN+rVV10's value."}, {"quantity": "energy of the highest saddle, from the reactants apart", "eV": {"r²SCAN+rVV10": 0.27, "HSE06-D3(BJ)": 0.22, "optB88-vdW": 0.16, "rev-vdW-DF2": 0.28, "ωB97M-V": 0.47}, "agreement": "The slab's 5 methods with dispersion agree on the sign, and span 0.31 eV, or 115% of r²SCAN+rVV10's value."}, {"quantity": "reaction energy with all the products on the surface, from the reactants apart", "eV": {"r²SCAN+rVV10": -0.65, "HSE06-D3(BJ)": -0.72, "optB88-vdW": -0.78, "rev-vdW-DF2": -0.59, "ωB97M-V": -0.62}, "agreement": "The slab's 5 methods with dispersion agree on the sign, and span 0.19 eV, or 29% of r²SCAN+rVV10's value."}], "notes": ["Where two minima follow each other on the path, the saddle between them wasn't located. They can differ in conformation or in bonding."], "states": [{"state": "the path's start", "is": "a minimum", "energy_eV": -0.55, "lengths_Å": {"H110–N72": 3.02, "S100–Si69": 3.85, "S100–H110": 1.34, "N72–Si69": 1.73}, "bonded_neighbours_Å": {"Si69": "N72 1.73, N50 1.74, N70 1.74, N57 1.78, Si59 2.40", "N72": "H90 1.01, Si69 1.73, Si59 1.74", "S100": "H110 1.34, C99 1.83", "H110": "S100 1.34"}, "bader_charges_e": {"Si69": 3.18, "N72": -1.98, "S100": -0.05, "H110": -0.02, "sum over the atoms from the gas": 0.03}, "gap_eV": {"r²SCAN+rVV10": 3.91, "HSE06-D3(BJ)": 4.73}, "dipole_e_Å": -0.64}, {"state": "saddle 1", "is": "a saddle", "energy_eV": 0.27, "lengths_Å": {"H110–N72": 1.32, "S100–Si69": 2.63, "S100–H110": 1.64, "N72–Si69": 1.84}, "angles_deg": {"S100–H110–N72": 139, "Si69–N72–H110": 87, "H110–S100–Si69": 56, "N72–Si69–S100": 74}, "imaginary_wavenumber_per_cm": 1103, "bonded_neighbours_Å": {"Si69": "N70 1.76, N57 1.78, N50 1.82, N72 1.84, Si59 2.50, S100 2.63", "N72": "H90 1.02, H110 1.32, Si59 1.79, Si69 1.84", "S100": "H110 1.64, C99 1.82, Si69 2.63", "H110": "N72 1.32, S100 1.64"}, "bader_charges_e": {"Si69": 3.08, "N72": -1.82, "S100": -0.49, "H110": 0.39, "sum over the atoms from the gas": -0.04}, "gap_eV": {"r²SCAN+rVV10": 3.86, "HSE06-D3(BJ)": 4.62}, "dipole_e_Å": -0.73}, {"state": "intermediate 1", "is": "a minimum", "energy_eV": -0.63, "lengths_Å": {"H110–N72": 1.02, "S100–Si69": 2.24, "S100–H110": 2.94, "N72–Si69": 1.99}}, {"state": "intermediate 2", "is": "a minimum", "energy_eV": -0.65, "lengths_Å": {"H110–N72": 1.02, "S100–Si69": 2.24, "S100–H110": 2.94, "N72–Si69": 1.99}, "bonded_neighbours_Å": {"Si69": "N70 1.81, N57 1.81, N50 1.87, N72 1.99, S100 2.24", "N72": "H90 1.02, H110 1.02, Si59 1.79, Si69 1.99", "S100": "C99 1.83, Si69 2.24", "H110": "N72 1.02"}, "bader_charges_e": {"Si69": 3.07, "N72": -1.64, "S100": -0.71, "H110": 0.43, "sum over the atoms from the gas": -0.24}, "gap_eV": {"r²SCAN+rVV10": 3.63, "HSE06-D3(BJ)": 4.42}, "dipole_e_Å": -0.6}, {"state": "saddle 2", "is": "a saddle", "energy_eV": -0.56, "lengths_Å": {"H110–N72": 1.01, "S100–Si69": 2.17, "S100–H110": 3.2, "N72–Si69": 2.49}, "angles_deg": {"S100–H110–N72": 72, "Si69–N72–H110": 114, "H110–S100–Si69": 66, "N72–Si69–S100": 81}, "imaginary_wavenumber_per_cm": 100, "bonded_neighbours_Å": {"Si69": "N50 1.79, N70 1.80, N57 1.81, S100 2.17", "N72": "H90 1.01, H110 1.01, Si59 1.72", "S100": "C99 1.83, Si69 2.17", "H110": "N72 1.01"}, "bader_charges_e": {"Si69": 3.01, "N72": -1.58, "S100": -0.72, "H110": 0.43, "sum over the atoms from the gas": -0.23}, "gap_eV": {"r²SCAN+rVV10": 3.87, "HSE06-D3(BJ)": 4.68}, "dipole_e_Å": -0.57}, {"state": "the path's end", "is": "a minimum", "energy_eV": -0.65, "lengths_Å": {"H110–N72": 1.01, "S100–Si69": 2.13, "S100–H110": 2.97, "N72–Si69": 3.19}, "bonded_neighbours_Å": {"Si69": "N50 1.74, N70 1.77, N57 1.79, S100 2.13", "N72": "H110 1.01, H90 1.01, Si59 1.70", "S100": "C99 1.83, Si69 2.13", "H110": "N72 1.01"}, "bader_charges_e": {"Si69": 3.05, "N72": -1.58, "S100": -0.75, "H110": 0.41, "sum over the atoms from the gas": -0.26}, "gap_eV": {"r²SCAN+rVV10": 3.94, "HSE06-D3(BJ)": 4.75}, "dipole_e_Å": -0.58}], "vibrations_at_its_top": {"method": "r²SCAN+rVV10, harmonic, with imaginary wavenumbers written as negative", "moving_atoms": "C4H11NSSi", "zero_point_energy_less_the_reactants_eV": -0.04, "wavenumbers_per_cm": [3455, 3104, 3098, 3081, 3063, 3026, 3025, 3011, 3006, 2985, 1502, 1495, 1490, 1477, 1464, 1426, 1395, 1371, 1324, 1317, 1298, 1298, 1237, 1221, 1116, 1076, 1066, 1028, 940, 914, 904, 780, 762, 754, 735, 726, 668, 548, 466, 408, 363, 329, 315, 270, 228, 171, 155, 140, 131, 100, 73, 51, 38, -1089]}, "positions_Å": {"saddle 1": "N50 0.99 9.69 11.73; N57 3.00 7.98 12.13; Si59 -0.11 8.56 12.42; Si69 2.20 9.30 13.03; N70 2.91 10.88 13.32; N72 0.75 8.68 13.98; H90 0.39 9.41 14.59; C96 7.08 4.89 16.22; C97 5.79 5.15 15.46; C98 5.07 6.41 15.91; C99 3.87 6.69 15.01; S100 3.17 8.35 15.29; H101 7.78 5.73 16.11; H102 6.89 4.77 17.29; H103 7.58 3.99 15.87; H104 5.12 4.28 15.55; H105 6.02 5.24 14.39; H106 4.75 6.32 16.95; H107 5.76 7.26 15.87; H108 3.09 5.95 15.17; H109 4.17 6.61 13.96; H110 1.62 8.12 14.79", "the path's end": "N50 0.85 9.69 12.23; N57 3.01 8.03 12.13; Si59 -0.25 8.43 12.66; Si69 2.32 9.36 13.11; N70 2.99 10.99 13.27; N72 -0.25 7.88 14.27; H90 -0.40 8.51 15.04; C96 5.65 4.60 16.21; C97 4.27 5.07 15.74; C98 4.16 6.59 15.71; C99 2.79 7.05 15.25; S100 2.70 8.88 15.14; H101 6.43 4.98 15.55; H102 5.86 4.97 17.21; H103 5.72 3.52 16.22; H104 3.49 4.65 16.39; H105 4.06 4.68 14.74; H106 4.37 7.00 16.71; H107 4.93 7.00 15.05; H108 2.01 6.70 15.93; H109 2.59 6.65 14.26; H110 0.37 7.13 14.54"}}, {"sort": "condensation of its S–H with the face's F", "equation": "F* + BuSH → SBu* + HF", "reacting_bonds": {"where_the_path's_search_began": "in place of a F atom bonded to one Si", "bonds_to_form": ["H110–F94", "S100–Si64"], "bonds_to_break": ["F94–Si64", "H110–S100"]}, "outcome": "Two saddles were found on the path.", "values": [{"quantity": "barrier, from the bound molecule to the highest saddle", "eV": {"r²SCAN+rVV10": 1.78, "HSE06-D3(BJ)": 1.87, "optB88-vdW": 1.75, "rev-vdW-DF2": 1.68, "ωB97M-V": 1.96}, "agreement": "The slab's 5 methods with dispersion span 0.28 eV, or 16% of r²SCAN+rVV10's value."}, {"quantity": "energy of the highest saddle, from the reactants apart", "eV": {"r²SCAN+rVV10": 1.08, "HSE06-D3(BJ)": 1.07, "optB88-vdW": 0.92, "rev-vdW-DF2": 1.03, "ωB97M-V": 1.19}, "agreement": "The slab's 5 methods with dispersion agree on the sign, and span 0.27 eV, or 25% of r²SCAN+rVV10's value."}, {"quantity": "reaction energy with all the products on the surface, from the reactants apart", "eV": {"r²SCAN+rVV10": 0.34, "HSE06-D3(BJ)": 0.12, "optB88-vdW": 0.18, "rev-vdW-DF2": 0.3, "ωB97M-V": 0.34}, "agreement": "The slab's 5 methods with dispersion agree on the sign, and span 0.22 eV, or 65% of r²SCAN+rVV10's value."}, {"quantity": "reaction energy with the by-product in the gas, from the reactants apart", "eV": {"r²SCAN+rVV10": 0.79, "HSE06-D3(BJ)": 0.51, "optB88-vdW": 0.63, "rev-vdW-DF2": 0.7, "ωB97M-V": 0.73}, "agreement": "The slab's 5 methods with dispersion agree on the sign, and span 0.28 eV, or 35% of r²SCAN+rVV10's value."}, {"quantity": "desorption energy of the by-product, which includes the surface's relaxation afterwards, with no barrier searched for", "eV": {"r²SCAN+rVV10": 0.45, "HSE06-D3(BJ)": 0.39, "optB88-vdW": 0.45, "rev-vdW-DF2": 0.4, "ωB97M-V": 0.38}, "agreement": "The slab's 5 methods with dispersion agree on the sign, and span 0.07 eV, or 16% of r²SCAN+rVV10's value."}], "states": [{"state": "saddle 1", "is": "a saddle", "energy_eV": 1.08, "lengths_Å": {"H110–F94": 2.38, "S100–Si64": 2.39, "F94–Si64": 2.17, "H110–S100": 1.34}, "angles_deg": {"Si64–F94–H110": 82, "S100–H110–F94": 79, "F94–Si64–S100": 67, "H110–S100–Si64": 102}, "imaginary_wavenumber_per_cm": 214, "bonded_neighbours_Å": {"Si64": "N43 1.68, N65 1.69, N55 1.73, F94 2.17, S100 2.39", "F94": "Si52 1.92, Si64 2.17", "S100": "H110 1.34, C99 1.82, Si64 2.39", "H110": "S100 1.34"}, "bader_charges_e": {"Si64": 3.13, "F94": -0.87, "S100": -0.12, "H110": 0.03}, "gap_eV": {"r²SCAN+rVV10": 3.59, "HSE06-D3(BJ)": 4.53}, "dipole_e_Å": 0.15, "other_bonds_since_the_reactants": "Si52–F94 formed"}, {"state": "the path's end", "is": "a minimum", "energy_eV": 0.34, "lengths_Å": {"H110–F94": 0.95, "S100–Si64": 2.17, "F94–Si64": 4.18, "H110–S100": 2.15}, "bonded_neighbours_Å": {"Si64": "N43 1.69, N65 1.69, N55 1.71, S100 2.17", "F94": "H110 0.95", "S100": "C99 1.85, Si64 2.17", "H110": "F94 0.95"}, "bader_charges_e": {"Si64": 3.12, "F94": -0.76, "S100": -0.82, "H110": 0.7}, "gap_eV": {"r²SCAN+rVV10": 4.06, "HSE06-D3(BJ)": 4.98}, "dipole_e_Å": -0.35}, {"state": "the surface after the step", "is": "a minimum", "lengths_Å": {"S100–Si64": 2.15}, "bonded_neighbours_Å": {"Si64": "N65 1.69, N43 1.70, N55 1.72, S100 2.15", "S100": "C99 1.85, Si64 2.15"}, "bader_charges_e": {"Si64": 3.12, "S100": -0.81}, "gap_eV": {"r²SCAN+rVV10": 4.04, "HSE06-D3(BJ)": 4.95}, "band_edges_from_the_vacuum_eV": {"r²SCAN+rVV10": {"highest_filled": -5.85, "lowest_empty": -1.81}, "HSE06-D3(BJ)": {"highest_filled": -6.52, "lowest_empty": -1.56}}, "dipole_e_Å": -0.38}]}], "rates": {"about": "Rates are by transition-state theory, from each named method's energies on r²SCAN+rVV10's structures, with a value for each temperature. The spread is the range of the methods' logarithms. rev-vdW-DF2 and optB88-vdW are close kin, so their agreement shows little. Gases are ideal, with their translation, rigid rotation, symmetry number and spin. Calculated vibrations are r²SCAN+rVV10's harmonic ones, of the whole molecule and of the surface's light atoms that it engages. A small imaginary one counts as real, and any under 50 cm⁻¹ is raised to that. Every site is taken to cover 0.2 nm², to match the calculated one, to ignore its neighbours and to trap each molecule that strikes it while it's empty. Desorption follows from that by detailed balance. “At once” marks a constant over kT/h, about 10¹³ s⁻¹, where this theory fails and no spread is given. A reaction's rate is how fast an unreacted site is converted for good, if that were its only reaction. A product can fall back until its by-product leaves, or until a further step uses it up, which is assumed to take a second. Only the time that a site spends unreacted is counted, so a rate can exceed that step's. The rate includes the wait for a molecule, so it can't exceed the collisions, and methods that all reach that limit may still differ on the barrier. Tunnelling, other conformers and a weakly bound molecule's free gliding are left out, so the spread isn't the whole error. These are single steps on an ideal face, and not rates of growth.", "celsius": [150, 250, 350, 450], "gas_pressure_Pa": 10, "log10_collisions_with_a_site_per_second": [4.4, 4.4, 4.3, 4.3], "the_whole_molecule": {"vibrations": "calculated", "entropy_of_adsorption_J_per_mol_K_at_250_C_and_1_bar": -164, "desorption": {"log10_prefactor_per_second_at_250_C": 16.7, "arrhenius_activation_energy_eV_at_250_C": {"r²SCAN+rVV10": 0.58, "rev-vdW-DF2": 0.53, "optB88-vdW": 0.72, "HSE06-D3(BJ)": 0.68, "ωB97M-V": 0.66}, "log10_rate_constant_per_second": {"r²SCAN+rVV10": [9.8, 11.1, 12.0, 12.6], "rev-vdW-DF2": [10.4, 11.6, 12.4, 13.0], "optB88-vdW": [8.1, 9.8, 10.9, 11.7], "HSE06-D3(BJ)": [8.6, 10.2, 11.2, 11.9], "ωB97M-V": [8.9, 10.4, 11.4, 12.1], "spread": [2.3, 1.8, 1.5, 1.3]}}, "log10_share_of_sites_taken_if_it_did_not_react": {"r²SCAN+rVV10": [-5.3, -6.7, -7.7, -8.3], "rev-vdW-DF2": [-5.9, -7.2, -8.1, -8.7], "optB88-vdW": [-3.7, -5.4, -6.5, -7.4], "HSE06-D3(BJ)": [-4.2, -5.8, -6.9, -7.6], "ωB97M-V": [-4.4, -6.0, -7.0, -7.8], "spread": [2.2, 1.8, 1.6, 1.3]}}, "reactions": [{"equation": "BuSH → SBu* + H*, by S–H scission, opening one of the face's Si–N bonds", "note": "By r²SCAN+rVV10 at 150 °C its product mostly falls back, so its rate rests on the assumed further step, and would be higher if that is quicker.", "vibrations": "calculated", "over_its_transition_state_from_the_bound_molecule": {"log10_prefactor_per_second_at_250_C": 11.8, "arrhenius_activation_energy_eV_at_250_C": {"r²SCAN+rVV10": 0.9, "rev-vdW-DF2": 0.85, "optB88-vdW": 0.92, "HSE06-D3(BJ)": 0.94, "ωB97M-V": 1.17}, "log10_rate_constant_per_second": {"r²SCAN+rVV10": [1.1, 3.1, 4.5, 5.5], "rev-vdW-DF2": [1.7, 3.6, 4.9, 5.9], "optB88-vdW": [0.9, 3.0, 4.4, 5.4], "HSE06-D3(BJ)": [0.6, 2.7, 4.2, 5.2], "ωB97M-V": [-2.1, 0.5, 2.4, 3.7], "spread": [3.8, 3.1, 2.5, 2.2]}}, "log10_reverse_rate_constant_per_second": {"r²SCAN+rVV10": [3.3, 5.0, 6.3, 7.1], "rev-vdW-DF2": [4.0, 5.6, 6.7, 7.5], "optB88-vdW": [3.2, 5.0, 6.2, 7.1], "HSE06-D3(BJ)": [3.1, 4.9, 6.1, 7.0], "ωB97M-V": [1.4, 3.5, 5.0, 6.0], "spread": [2.6, 2.1, 1.7, 1.5]}, "log10_rate_of_first_reaching_its_product_per_site_per_second": {"r²SCAN+rVV10": [-4.2, -3.6, -3.1, -2.8], "rev-vdW-DF2": [-4.3, -3.6, -3.2, -2.8], "optB88-vdW": [-2.8, -2.4, -2.2, -1.9], "HSE06-D3(BJ)": [-3.6, -3.1, -2.7, -2.4], "ωB97M-V": [-6.5, -5.4, -4.7, -4.1], "spread": [3.7, 3.0, 2.5, 2.2]}, "log10_rate_per_site_per_second_if_it_were_the_only_reaction": {"r²SCAN+rVV10": [-7.5, -8.6, -9.4, -9.9], "rev-vdW-DF2": [-8.3, -9.2, -9.9, -10.3], "optB88-vdW": [-6.0, -7.4, -8.4, -9.0], "HSE06-D3(BJ)": [-6.7, -8.0, -8.8, -9.4], "ωB97M-V": [-7.9, -9.0, -9.7, -10.1], "spread": [2.3, 1.8, 1.5, 1.3]}}, {"equation": "F* + BuSH → SBu* + HF", "vibrations": "calculated", "over_its_transition_state_from_the_bound_molecule": {"log10_prefactor_per_second_at_250_C": 11.3, "arrhenius_activation_energy_eV_at_250_C": {"r²SCAN+rVV10": 1.77, "rev-vdW-DF2": 1.67, "optB88-vdW": 1.74, "HSE06-D3(BJ)": 1.86, "ωB97M-V": 1.95}, "log10_rate_constant_per_second": {"r²SCAN+rVV10": [-9.8, -5.8, -3.0, -1.0], "rev-vdW-DF2": [-8.6, -4.8, -2.3, -0.4], "optB88-vdW": [-9.5, -5.5, -2.8, -0.9], "HSE06-D3(BJ)": [-10.9, -6.7, -3.8, -1.7], "ωB97M-V": [-12.0, -7.5, -4.5, -2.3], "spread": [3.4, 2.7, 2.2, 1.9]}}, "log10_reverse_rate_constant_per_second": {"r²SCAN+rVV10": [3.4, 5.0, 6.0, 6.8], "rev-vdW-DF2": [3.4, 5.0, 6.1, 6.8], "optB88-vdW": [3.4, 5.0, 6.0, 6.8], "HSE06-D3(BJ)": [0.8, 2.9, 4.3, 5.3], "ωB97M-V": [2.1, 3.9, 5.2, 6.1], "spread": [2.6, 2.1, 1.8, 1.5]}, "desorption_of_its_by_product": {"log10_prefactor_per_second_at_250_C": 15.0, "arrhenius_activation_energy_eV_at_250_C": {"r²SCAN+rVV10": 0.37, "rev-vdW-DF2": 0.32, "optB88-vdW": 0.37, "HSE06-D3(BJ)": 0.31, "ωB97M-V": 0.31}, "log10_rate_constant_per_second": {"r²SCAN+rVV10": [10.5, 11.4, 12.0, 12.3], "rev-vdW-DF2": [11.2, 11.9, 12.4, 12.7], "optB88-vdW": [10.6, 11.4, 12.0, 12.4], "HSE06-D3(BJ)": [11.2, 12.0, 12.4, 12.8], "ωB97M-V": [11.3, 12.0, 12.5, 12.8], "spread": [0.8, 0.6, 0.5, 0.5]}}, "log10_chance_that_a_colliding_molecule_reacts_before_it_leaves": {"r²SCAN+rVV10": [-19.5, -16.9, -15.0, -13.7], "rev-vdW-DF2": [-19.0, -16.5, -14.7, -13.4], "optB88-vdW": [-17.6, -15.3, -13.7, -12.5], "HSE06-D3(BJ)": [-19.5, -16.8, -15.0, -13.7], "ωB97M-V": [-20.8, -17.9, -15.9, -14.4], "spread": [3.2, 2.6, 2.2, 1.9]}, "log10_rate_per_site_per_second_if_it_were_the_only_reaction": {"r²SCAN+rVV10": [-15.1, -12.5, -10.7, -9.4], "rev-vdW-DF2": [-14.6, -12.1, -10.3, -9.1], "optB88-vdW": [-13.2, -10.9, -9.4, -8.2], "HSE06-D3(BJ)": [-15.1, -12.5, -10.7, -9.3], "ωB97M-V": [-16.4, -13.5, -11.6, -10.1], "spread": [3.2, 2.6, 2.2, 1.9]}}]}, "run_times": ["placing of the adsorbate's starts, by geometry alone: 4 s on 4 vCPUs (AMD EPYC).", "relaxations with a learned potential, and not DFT, 2 runs (110 atoms): 3 to 30 s each on one shared H100.", "anneals by molecular dynamics, and relaxations with a learned potential, and not DFT, 3 runs (108 to 110 atoms): 43 to 83 s each on one shared H100.", "search for poses with the learned potential PET-MAD-S 1.6.0 and D3 (110 atoms): 1,023 s on 16 vCPUs (Intel Xeon).", "r²SCAN+rVV10 relaxation, with the learned potential PET-MAD choosing the steps, 12 runs (95 to 110 atoms): 30 to 122 s each on 16 vCPUs (AMD EPYC, Intel Xeon).", "r²SCAN+rVV10 single point, with a search for lower electronic states, 18 runs (95 to 110 atoms): 41 to 154 s each on 16 vCPUs (AMD EPYC, Intel Xeon).", "r²SCAN+rVV10 relaxation of a molecule in the DFT code, with the learned potential PET-MAD choosing the steps, 2 runs (2 to 15 atoms): 18 to 48 s each on 8 vCPUs (AMD EPYC, Intel Xeon).", "r²SCAN+rVV10 single point of a molecule in the DFT code, with a search for lower electronic states, 2 runs (2 to 15 atoms): 29 to 51 s each on 8 vCPUs (AMD EPYC, Intel Xeon).", "search for the step's paths with the learned potential PET-MAD and D3(BJ), 2 runs (110 atoms): 3,050 to 3,430 s each on 16 vCPUs (Intel Xeon).", "first guesses at the step's saddles with the learned potential PET-MAD and D3(BJ), 2 runs (110 atoms): 274 to 452 s each on 16 vCPUs (AMD EPYC, Intel Xeon).", "searches for saddles and their ends with a learned potential, and not DFT, 6 runs (110 atoms): 26 to 372 s each on one shared H100.", "turning groups about their bonds, with no energies, 2 runs: 2 to 5 s each on 4 vCPUs (AMD EPYC).", "checks of the proposed structures with the learned potential PET-MAD and D3(BJ), 2 runs (110 atoms): 113 to 174 s each on 8 vCPUs (AMD EPYC, Intel Xeon).", "r²SCAN+rVV10 search for saddles and their ends in the DFT code, with the learned potential PET-MAD choosing the steps, 2 runs (110 atoms): 1,316 to 1,657 s each on 32 vCPUs (AMD EPYC, Intel Xeon).", "rev-vdW-DF2 single point of a molecule in the DFT code, with a search for lower electronic states, 2 runs (2 to 15 atoms): 36 to 48 s each on 8 vCPUs (AMD EPYC, Intel Xeon).", "optB88-vdW single point of a molecule in the DFT code, with a search for lower electronic states, 2 runs (2 to 15 atoms): 37 to 52 s each on 8 vCPUs (AMD EPYC, Intel Xeon).", "HSE06-D3(BJ) single point of a molecule in the DFT code, with a search for lower electronic states, 2 runs (2 to 15 atoms): 30 to 41 s each on 8 vCPUs (AMD EPYC, Intel Xeon).", "ωB97M-V single point of a molecule in the DFT code, with a search for lower electronic states, 2 runs (2 to 15 atoms): 74 to 92 s each on 8 vCPUs (AMD EPYC, Intel Xeon).", "rev-vdW-DF2 single point, with a search for lower electronic states, 2 runs (95 to 110 atoms): 57 to 125 s each on 16 vCPUs (Intel Xeon).", "optB88-vdW single point, with a search for lower electronic states, 2 runs (95 to 110 atoms): 53 to 54 s each on 16 vCPUs (AMD EPYC, Intel Xeon).", "HSE06-D3(BJ) single point, with a search for lower electronic states, 2 runs (95 to 110 atoms): 106 to 170 s each on 16 vCPUs (AMD EPYC).", "ωB97M-V single point, with a search for lower electronic states, 2 runs (95 to 110 atoms): 602 to 772 s each on 16 vCPUs (Intel Xeon).", "rev-vdW-DF2 single points on 5 structures in the DFT code, with a search for lower electronic states, 2 runs (110 atoms): 187 to 206 s each on 16 vCPUs (AMD EPYC).", "optB88-vdW single points on 5 structures in the DFT code, with a search for lower electronic states, 2 runs (110 atoms): 272 to 695 s each on 16 vCPUs (Intel Xeon).", "HSE06-D3(BJ) single points on 5 structures in the DFT code, with a search for lower electronic states, 2 runs (110 atoms): 952 to 1,233 s each on 16 vCPUs (AMD EPYC, Intel Xeon).", "ωB97M-V single points on 5 structures in the DFT code, with a search for lower electronic states, 2 runs (110 atoms): 2,587 to 4,151 s each on 16 vCPUs (AMD EPYC, Intel Xeon).", "r²SCAN+rVV10 force constants by finite differences in the DFT code, 16 runs (95 to 110 atoms): 94 to 1,672 s each on 16 vCPUs (AMD EPYC, Intel Xeon).", "r²SCAN+rVV10 force constants by finite differences in the DFT code, 2 runs (2 to 15 atoms): 69 to 916 s each on 8 vCPUs (Intel Xeon)."]}